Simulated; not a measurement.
{"formula": "Cs2GeCl5F", "space_group": "I4mm", "property": "band gap under pressure", "method": {"name": "r²SCAN+rVV10, from cells of slightly less and more volume with the shape and atoms relaxed, at 0 K", "program": "dft", "known_error": "In our tests of r²SCAN on nine mostly stiff crystals without moments, the gap's dE/d ln V was on average 1.0 eV from the measured one and its dE/dP 7 meV per GPa, though a soft crystal's error per GPa can be many times that."}, "notes": ["The remaining notes are on the crystal's structure and ground state.", "The gap of a halide in r²SCAN+rVV10 is typically 25 to 35% too narrow, by our tests."], "values": {"gap_slope_with_pressure_meV_per_GPa": -132, "gap_slope_with_log_volume_eV": 1.99, "least_direct_gap_slope_with_log_volume_eV": 1.99, "hydrostatic_bulk_modulus_GPa": 15.0}, "structure": {"cell": {"a": 7.065, "c": 10.162}, "sites": [["Cs", "4b", 0, 0.5, 0], ["Ge", "2a", 0, 0, 0.249], ["Cl", "2a", 0, 0, 0.4774], ["Cl", "8c", 0.2314, 0.2314, 0.2481], ["F", "2a", 0, 0, 0.0723]], "relaxed_in": "r²SCAN+rVV10", "starting_structure": "a calculated one from the Alexandria database"}, "ground_state": {"method": "r²SCAN+rVV10", "program": "dft", "energy_above_hull_meV_per_atom": 17, "band_gap_eV": 2.91, "magnetic_order": "none"}, "notes_on_the_results": {"notes": ["With 2% less and more volume (steps of 0.02 in ln V), and the shape and atoms relaxed, the pressure changes by +0.32 and −0.28 GPa, which is a bulk modulus of 15.0 GPa. Each 1% of volume changes a by 0.39% and c by 0.22%.", "The r²SCAN+rVV10 gap changes by −41 meV when squeezed and by +39 meV when stretched, so dE/d ln V is 1.99 eV and dE/dP is −132.3 meV per GPa.", "The gap stays direct, so the least direct gap has nearly the same slope."]}, "run_times": {"this_property": ["r²SCAN+rVV10 relaxation in a fixed cell, 5 runs (9 atoms, 144 k-points): from 6 s (1 step) to 23 s (5 steps) on 16 vCPUs (Intel Xeon), summing to 69 s.", "r²SCAN+rVV10 single point with band energies, 3 runs (9 atoms, 75 k-points, bands at 32 k-points): 19 s each on 4 vCPUs (Intel Xeon), summing to 57 s.", "Together these used 22 vCPU-minutes."]}}